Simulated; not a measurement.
{"formula": "YNi2RhGa4", "space_group": "R-3m", "property": "electric field gradients and quadrupole couplings", "method": {"name": "r²SCAN", "program": "our DFT code", "known_error": "In our tests on 74 crystals, 83 quadrupole couplings of various elements lay typically 10% from the measured ones, and within 25% four times in five, though small ones can be far off."}, "notes": ["The gradients are for atoms at rest. Vzz is the tensor's principal value of largest size. A coupling is the size of eQVzz/h, for the isotope's tabulated quadrupole moment Q (Stone, IAEA, INDC(NDS)-0833, 2021). A site's number counts its element's sites in the structure's order.", "The gradient at Ni is less sure than the known error says. In our repeats of gradients over 0.3 × 10²¹ V/m² that passed our other checks, our DFT code's and VASP's sizes differed by over a quarter at 17 of 48 sites of Ni and 12 of 44 of Ir, against 4% of all others."], "caution": "Some of these results are doubtful; see the notes after them.", "values": {"sites": {"Y": {"Vzz_1e21_V_per_m2": 1.96, "asymmetry": 0.0}, "Ni": {"Vzz_1e21_V_per_m2": -0.58, "asymmetry": 0.0, "isotope": "61Ni", "quadrupole_coupling_size_MHz": 2.27, "highest_NQR_line_MHz": 1.14}, "Rh": {"Vzz_1e21_V_per_m2": -1.05, "asymmetry": 0.0}, "Ga1": {"Vzz_1e21_V_per_m2": 7.18, "asymmetry": 0.0, "Vzz_axis": "along c (towards a neighbouring Ni)", "isotope": "69Ga", "quadrupole_coupling_size_MHz": 29.7, "highest_NQR_line_MHz": 14.8}, "Ga2": {"Vzz_1e21_V_per_m2": -4.6, "asymmetry": 0.0, "Vzz_axis": "along c (towards a neighbouring Rh)", "isotope": "69Ga", "quadrupole_coupling_size_MHz": 19.0, "highest_NQR_line_MHz": 9.52}}}, "structure": {"cell": {"a": 4.063, "c": 26.274}, "sites": [["Y", "3a", 0, 0, 0], ["Ni", "6c", 0, 0, 0.2306], ["Rh", "3b", 0, 0, 0.5], ["Ga", "6c", 0, 0, 0.1291], ["Ga", "6c", 0, 0, 0.4023]], "relaxed_in": "r²SCAN", "starting_structure": "a calculated one from the Alexandria database"}, "ground_state": {"method": "r²SCAN", "program": "our DFT code", "energy_above_hull_meV_per_atom": 91, "magnetic_order": "none"}, "notes_on_the_results": {"notes": ["By Löwdin's projections, Ga1's p orbital along the axis of Vzz holds 0.69 electrons, and the two across it 0.80 each on average; Ga2's p orbital along the axis of Vzz holds 0.87 electrons, and the two across it 0.78 each on average. These counts move charge from anions to cations, so they compare only between sites with like neighbours, and to about 0.03 electron. In our tests an imbalance of under 0.2 electron followed the gradient poorly.", "At Y, Ni and Rh, a coarser mesh of k-points may change the gradient by up to a quarter, or by 0.04 × 10²¹ V/m² where it is small."]}, "run_times": {"this_property": ["Our DFT code, r²SCAN single point with electric field gradients, 2 runs (8 atoms): 9 s (1,728 k-points) and 19 s (3,200 k-points) on 16 vCPUs (AMD EPYC).", "Our DFT code, r²SCAN single point (8 atoms, 784 k-points): 64 s on 4 vCPUs (Intel Xeon).", "Together these used 12 vCPU-minutes."]}}